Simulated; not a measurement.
{"formula": "KMgCl3·6H2O", "space_group": "C2/c", "property": "band gap", "method": {"name": "HSE06, without phonons or spin–orbit coupling, but for the values that name the coupling", "program": "dft"}, "values": {"band_gap_eV": 6.76, "gap_type": "direct", "valence_top_at": "Γ", "conduction_bottom_at": "Γ", "least_direct_gap_eV": 6.76, "band_gap_with_spin_orbit_eV": 6.75}, "structure": {"cell": {"a": 9.24, "b": 9.476, "c": 13.191, "beta": 90.04}, "sites": [["K", "4e", 0, 0.4971, 0.25], ["Mg", "4a", 0, 0, 0], ["O", "8f", 0.0847, 0.0114, 0.6434], ["O", "8f", 0.0979, 0.1876, 0.465], ["O", "8f", 0.1812, 0.1066, 0.9519], ["H", "8f", 0.065, 0.2824, 0.4818], ["H", "8f", 0.1209, 0.0702, 0.1803], ["H", "8f", 0.1306, 0.0936, 0.6739], ["H", "8f", 0.158, 0.1979, 0.4049], ["H", "8f", 0.1951, 0.157, 0.8883], ["H", "8f", 0.2226, 0.4178, 0.0239], ["Cl", "4b", 0, 0.5, 0], ["Cl", "8f", 0.2501, 0.2624, 0.7465]], "relaxed_in": "r²SCAN", "starting_structure": "a calculated one from the Open Quantum Materials Database"}, "ground_state": {"method": "r²SCAN", "program": "dft", "energy_above_hull_meV_per_atom": 0, "band_gap_eV": 5.93, "magnetic_order": "none"}, "notes_on_the_results": {"notes": ["The gap with spin–orbit coupling is HSE06's, less the 0.01 eV that the coupling takes from the gap in r²SCAN on this structure."], "on_the_method": {"known_error": "In our tests on 19 crystals other than halides to which it gave over 6 eV, HSE06 missed the measured gap, mostly an edge of absorption, by 0.65 eV on average, and was usually too narrow."}}, "run_times": {"this_property": ["HSE06 single point with band energies (46 atoms, 8 k-points, bands at 5 k-points): 23 s on 16 vCPUs (Intel Xeon).", "r²SCAN+SOC single point with band energies (46 atoms, 16 k-points, with a search for the band edges over many further k-points): 20 s on 16 vCPUs (Intel Xeon).", "Together these used 11 vCPU-minutes.", "Of these, the runs added for a study of the band edges with spin–orbit coupling (methods run: r²SCAN+SOC) used 5.3 vCPU-minutes.", "A calculation may also rest on runs that weren't added for it."]}}